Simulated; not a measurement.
{"formula": "SrPd(SeO3)2", "space_group": "C2/c", "property": "dielectric response", "method": {"name": "r²SCAN perturbation theory, at 0 K", "program": "dft", "known_error": "In our tests against measurements, in r²SCAN, electronic permittivities under 5, in transition metals' compounds, were typically 10% off (4 crystals), and static ones under 20 were 4% off (85, mostly measured at room temperature)."}, "notes": ["The indices and the reflectance, at normal incidence, hold well below the gap and above the vibrations, and the polarisability is by Clausius and Mossotti's relation. A single permittivity is a mean over directions, and the single index and the reflectance follow from the mean electronic permittivity. The principal indices are listed lowest first, and the birefringence is their spread.", "Tensors have x along a and y in the plane of a and b, and a Born tensor is that of the atom at its site's listed position, with a row for each direction of the field. An element's sites are numbered in the structure's order.", "The listed frequencies are harmonic, at Γ and transverse, with each degenerate set given once. Stability away from Γ wasn't calculated.", "The remaining notes are on the crystal's structure and ground state.", "In our tests on compounds of Rh, Ir, Pd, Pt or Au with oxygen or a halogen, the gap in r²SCAN was typically 30 to 50% narrower than HSE06's, which may itself be too wide."], "values": {"static_permittivity": 7.34, "electronic_permittivity": 3.71, "ionic_permittivity": 3.63, "refractive_index": 1.93, "principal_refractive_indices": [1.736, 1.931, 2.094], "birefringence": 0.357, "reflectance_below_the_gap": 0.1, "electronic_polarisability_Å3_per_formula_unit": 18.0, "static_permittivity_tensor": [[5.95, 0, 0.91], [0, 9.52, 0], [0.91, 0, 6.55]], "electronic_permittivity_tensor": [[3.26, 0, 0.34], [0, 4.38, 0], [0.34, 0, 3.48]], "born_charges_e": [{"site": "Sr", "mean": 2.67, "tensor": [[2.41, 0, -0.04], [0, 2.35, 0], [0.06, 0, 3.26]]}, {"site": "Pd", "mean": 1.42, "tensor": [[0.26, -0.21, 0.47], [-0.63, 2.29, -0.34], [0.11, -0.09, 1.7]]}, {"site": "Se", "mean": 2.86, "tensor": [[2.48, -0.03, 0.55], [0.51, 3.88, 0.2], [1.03, -0.3, 2.22]]}, {"site": "O1", "mean": -1.64, "tensor": [[-0.94, -0.65, 0.01], [-1.02, -2.76, -0.06], [-0.29, -0.48, -1.24]]}, {"site": "O2", "mean": -1.67, "tensor": [[-1.55, 0.67, 0], [1.21, -2.25, 0.44], [-0.48, 0.5, -1.2]]}, {"site": "O3", "mean": -1.6, "tensor": [[-1.33, -0.01, -0.78], [-0.17, -1.19, 0.25], [-0.34, 0.36, -2.26]]}], "infrared_active_frequencies_cm-1": [49, 61, 84, 95, 96, 126, 128, 162, 170, 174, 195, 198, 225, 239, 280, 283, 303, 312, 376, 380, 509, 510, 579, 595, 620, 628, 698, 718, 824, 857], "permittivity_that_each_adds": [0.05, 0.03, 0.02, 0.49, 0.24, 0.1, 0.29, 0.62, 0.02, 0.04, 0.0, 0.0, 0.21, 0.04, 0.09, 0.01, 0.14, 0.0, 0.04, 0.17, 0.03, 0.02, 0.11, 0.03, 0.09, 0.43, 0.16, 0.06, 0.08, 0.0], "other_optical_frequencies_cm-1": [39, 64, 78, 91, 117, 120, 123, 140, 170, 172, 188, 237, 257, 264, 268, 375, 376, 480, 481, 547, 547, 633, 633, 725, 727, 857, 860], "highest_polar_longitudinal_frequency_cm-1": 862}, "structure": {"cell": {"a": 8.161, "b": 5.187, "c": 15.038, "beta": 91.53}, "sites": [["Sr", "4e", 0, 0.0587, 0.25], ["Pd", "4a", 0, 0, 0], ["Se", "8f", 0.1423, 0.4924, 0.0946], ["O", "8f", 0.0484, 0.2122, 0.6099], ["O", "8f", 0.0325, 0.2977, 0.4147], ["O", "8f", 0.2005, 0.4278, 0.1993]], "relaxed_in": "r²SCAN", "starting_structure": "a guess, made by putting other elements into another crystal's structure, and relaxing or resizing it with learned potentials"}, "ground_state": {"method": "r²SCAN", "program": "dft", "energy_above_hull_meV_per_atom": 0, "magnetic_order": "none"}, "notes_on_the_results": {"notes": ["Of the 3.63 that the ions add to the mean permittivity, 0.62 comes from the vibration at 162 cm⁻¹ (kinetic energy 75% Sr and 13% Se), 0.49 from that at 95 cm⁻¹ (43% Sr, 24% O, 17% Se and 16% Pd) and 0.43 from that at 628 cm⁻¹ (85% O and 13% Se). The polar vibrations' mean frequency, weighted by what each adds and taken over inverse squares, is 158 cm⁻¹. That leaves out those under 95 cm⁻¹, which together add only 0.09.", "The lowest optical vibration's kinetic energy is 35% Sr, 35% Se and 30% O, and the highest one's 84% O and 15% Se.", "The structure's symmetry forbids piezoelectricity."]}, "run_times": {"this_property": ["r²SCAN DFPT Γ-point phonons, permittivity and Born charges with their ground state (20 atoms, 48 k-points, further k-points of its own for the field's response): 80 s on 16 vCPUs (AMD EPYC)."]}}